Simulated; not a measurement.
{"formula": "Ti3S", "space_group": "P4_2/n", "property": "electric field gradients and quadrupole couplings", "method": {"name": "r²SCAN", "program": "dft", "known_error": "In our tests on 74 crystals, none a known magnet or with a U, 83 quadrupole couplings lay typically 10% from the measured ones, but small ones can be far off, and in four salts with nearly degenerate d orbitals Fe's Mössbauer splittings were mostly 1.6 to 3 times too large."}, "notes": ["The gradients are for atoms at rest. Vzz is the tensor's principal value of largest size. A coupling is the size of eQVzz/h, for the isotope's tabulated quadrupole moment Q (Stone, IAEA, INDC(NDS)-0833, 2021). A site's number counts its element's sites in the structure's order.", "The gradients are those of the magnetic state, whose order, uneven filling of the orbitals or slight distortion can give a site a gradient or an asymmetry that the structure's symmetry forbids. Where it makes a site's atoms differ, the largest is given. An NQR line leaves out the hyperfine field of that order, which would split it."], "caution": "Some of these results are doubtful; see the notes after them.", "structure": {"origin_choice": 2, "cell": {"a": 9.79, "c": 4.963}, "sites": [["Ti", "8g", 0.0347, 0.5692, 0.2321], ["Ti", "8g", 0.1102, 0.2222, 0.0316], ["Ti", "8g", 0.1442, 0.6641, 0.705], ["S", "8g", 0.0431, 0.2108, 0.5383]], "relaxed_in": "r²SCAN", "starting_structure": "a guess, made by putting other elements into another crystal's structure, and relaxing or resizing it with learned potentials"}, "values": {"sites": {"Ti1": {"Vzz_1e21_V_per_m2": -3.91, "asymmetry": 0.54, "Vzz_axis": "at 66° to its shortest bond (to S)", "isotope": "49Ti", "quadrupole_coupling_size_MHz": 23.4, "highest_NQR_line_MHz": 4.86}, "Ti2": {"Vzz_1e21_V_per_m2": -5.76, "asymmetry": 0.53, "Vzz_axis": "at 57° to its shortest bond (to S)", "isotope": "49Ti", "quadrupole_coupling_size_MHz": 34.4, "highest_NQR_line_MHz": 7.16}, "Ti3": {"Vzz_1e21_V_per_m2": -3.71, "asymmetry": 0.5, "Vzz_axis": "at 88° to its shortest bond (to S)", "isotope": "49Ti", "quadrupole_coupling_size_MHz": 22.2, "highest_NQR_line_MHz": 4.63}, "S": {"Vzz_1e21_V_per_m2": -1.1, "asymmetry": 0.51, "isotope": "33S", "quadrupole_coupling_size_MHz": 1.85, "highest_NQR_line_MHz": 0.964}}}, "ground_state": {"method": "r²SCAN", "program": "dft", "energy_above_hull_meV_per_atom": 5, "magnetic_order": "antiferromagnetic", "kind_of_order_is_decided_in_this_method": false}, "notes_on_the_results": {"notes": ["At S, a coarser mesh of k-points may change the gradient by up to a quarter, or by 0.04 × 10²¹ V/m² where it is small.", "The remaining notes are on the crystal's structure and ground state.", "The crystal lies 5 meV per atom above another structure of this formula, one from Alexandria in space group Cmcm.", "The magnetic order is undecided, since the lowest states are too close to rank with confidence. Only some starts reach its moments, and DFT often gives such a metal moments that the real one lacks, so this one's may not be real."]}, "run_times": {"this_property": ["r²SCAN single point with electric field gradients, 2 runs (32 atoms, spin-polarised): 2.9 min (108 k-points) and 3.6 min (216 k-points) on 16 vCPUs (AMD EPYC)."]}}